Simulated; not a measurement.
{"formula": "Ca3MgS4", "space_group": "P4/mmm", "property": "band gap", "method": {"name": "HSE06, without phonons or spin–orbit coupling, but for the values that name the coupling", "program": "dft", "known_error": "In our tests on 150 semiconductors to which it gave 1 to 4 eV, HSE06 missed the measured gap by 0.3 eV on average, and was up to about 1 eV too narrow in ionic ones."}, "values": {"band_gap_eV": 3.4, "gap_type": "direct", "valence_top_at": "Γ", "conduction_bottom_at": "Γ", "least_direct_gap_eV": 3.4, "band_gap_with_spin_orbit_eV": 3.37}, "structure": {"cell": {"a": 3.965, "c": 11.123}, "sites": [["Ca", "1a", 0, 0, 0], ["Ca", "2h", 0.5, 0.5, 0.2559], ["Mg", "1b", 0, 0, 0.5], ["S", "1c", 0.5, 0.5, 0], ["S", "1d", 0.5, 0.5, 0.5], ["S", "2g", 0, 0, 0.2608]], "relaxed_in": "r²SCAN", "starting_structure": "a calculated one from the Alexandria database"}, "ground_state": {"method": "r²SCAN", "program": "dft", "energy_above_hull_meV_per_atom": 42, "band_gap_eV": 2.8, "magnetic_order": "none"}, "notes_on_the_results": {"notes": ["The gap with spin–orbit coupling is HSE06's, less the 0.03 eV that the coupling takes from the gap in r²SCAN on this structure."]}, "run_times": {"this_property": ["HSE06 single point with band energies (8 atoms, 50 k-points, bands at 4 k-points): 13 s on 16 vCPUs (AMD EPYC).", "r²SCAN+SOC single point with band energies (8 atoms, 50 k-points, with a search for the band edges over many further k-points): 10 s on 16 vCPUs (AMD EPYC).", "Together these used 6.1 vCPU-minutes.", "Of these, the runs added for a study of the band edges with spin–orbit coupling (methods run: r²SCAN+SOC) used 2.7 vCPU-minutes.", "A calculation may also rest on runs that weren't added for it."]}}